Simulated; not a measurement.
{"formula": "CaYMn2O6", "space_group": "Pmc2_1", "property": "magnetic moments under pressure", "method": {"name": "r²SCAN+U (U = 1.7 eV on Mn), from cells of slightly less and more volume with the shape and atoms relaxed, at 0 K", "program": "dft", "known_error": "In our tests of r²SCAN on three strongly magnetic metals, the net moment's fall with pressure was within 12% of the measured one in two of them, but three times too small in YFe₂, and in 29 crystals whose d ln m/d ln V was 1 or more, another meta-GGA found no magnetic order in half, and typically differed by a factor of two in the rest."}, "notes": ["The remaining notes are on the crystal's structure and ground state.", "r²SCAN+U can choose the wrong magnetic order, or give one to a crystal that really has none."], "caution": "The crystal's structure or ground state is in some doubt; see the notes after the results.", "values": {"log_moment_slope_with_log_volume": 0.45, "hydrostatic_bulk_modulus_GPa": 185}, "structure": {"cell": {"a": 7.507, "b": 5.287, "c": 5.452}, "sites": [["Ca", "2a", 0, 0.2393, 0], ["Y", "2b", 0.5, 0.2626, 0.1098], ["Mn", "4c", 0.2469, 0.2469, 0.5511], ["O", "2a", 0, 0.3301, 0.5741], ["O", "2b", 0.5, 0.1592, 0.5253], ["O", "4c", 0.2154, 0.0517, 0.2497], ["O", "4c", 0.3035, 0.4579, 0.8424]], "relaxed_in": "r²SCAN+U (U = 1.7 eV on Mn)", "starting_structure": "a guess, made by putting other elements into another crystal's structure, and relaxing or resizing it with learned potentials"}, "ground_state": {"method": "r²SCAN+U", "program": "dft", "energy_above_hull_meV_per_atom": 0, "magnetic_order": "ferromagnetic"}, "notes_on_the_results": {"notes": ["With 2% less and more volume (steps of 0.02 in ln V), and the shape and atoms relaxed, in the same magnetic order, the pressure changes by +3.88 and −3.53 GPa, which is a bulk modulus of 185 GPa. Each 1% of volume changes a by 0.30%, b by 0.32% and c by 0.38%.", "The integral of the spin density's size, which is 0.78 μB per atom, changes by −0.86% when squeezed and by +0.93% when stretched, so d ln m/d ln V is 0.45. The net moment doesn't change.", "The remaining notes are on the crystal's structure and ground state.", "The crystal comes out as a metal with its U, which suits insulators: a U favours moments, and an order of charges or orbitals that would open a gap can be missed."]}, "run_times": {"this_property": ["r²SCAN+U relaxation in a fixed cell, 8 runs (20 atoms, 420 k-points, spin-polarised): from 87 s (3 steps) to 3.7 min (4 steps) on 16 vCPUs (Intel Xeon), summing to 19 min."]}}